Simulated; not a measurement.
{"formula": "TiMnCu4Al2", "space_group": "P4/mmm", "property": "magnetocrystalline anisotropy and orbital moments", "method": {"name": "r²SCAN with spin–orbit coupling, in the projected form, by second variation, summed by tetrahedra", "program": "dft", "known_error": "On 20 ferromagnetic metals in our tests, given their measured structures and orders, it had the measured easy direction for 16 and the anisotropy constant within a factor of two for 10, but another order can reverse its sign. r²SCAN has no unique form for spins that can tilt. On 60 random magnets with small cells, in the DFT code but with smearing, older PAW data and coarser k-meshes, the spin–orbit part in its multicollinear form, which we trust less, differed from the projected form's by a median of 21%, and had the other sign for 6. In the projected form, second variation came within 10% of self-consistent runs for 56 of the 58 of those that had both."}, "notes": ["The anisotropy is for 0 K, and includes the dipolar energy. We haven't tested the orbital moments against measurements.", "An element's sites are numbered as they come in the structure.", "The remaining notes are on the crystal's structure and ground state.", "r²SCAN can give a metal moments that are too large, or that the real one lacks, and can choose the wrong order."], "values": {"anisotropy_constant_MJ_per_m3": -0.098, "anisotropy_energy_meV_per_magnetic_atom": -0.065, "easy_plane_at_right_angles_to": "c", "direction_is_clear_of_the_k_point_error": true, "field_that_turns_it_out_of_the_plane_T": 0.54, "spin_magnetisation_T": 0.46, "orbital_moments_μB": {"spins along c": {"Ti": 0.0, "Mn": 0.008}, "spins along a": {"Ti": -0.004, "Mn": 0.006}}}, "structure": {"cell": {"a": 4.234, "c": 5.892}, "sites": [["Ti", "1a", 0, 0, 0], ["Mn", "1d", 0.5, 0.5, 0.5], ["Cu", "4i", 0, 0.5, 0.2494], ["Al", "1b", 0, 0, 0.5], ["Al", "1c", 0.5, 0.5, 0]], "relaxed_in": "r²SCAN", "starting_structure": "a calculated one from the Open Quantum Materials Database"}, "ground_state": {"method": "r²SCAN", "program": "dft", "energy_above_hull_meV_per_atom": 15, "magnetic_order": "ferromagnetic"}, "notes_on_the_results": {"notes": ["Spin–orbit coupling is added to the collinear state by second variation. In r²SCAN the spin moments within atomic spheres are Ti 0.20, Mn 3.83, Al2 −0.03 μB.", "The spins lie in the plane at right angles to c. Along c they cost 0.065 meV per magnetic atom more, so K = −0.098 MJ/m³, to within about 0.003 from the k-points and how they are summed.", "In meV per magnetic atom, the energy along a less that along c is made of −0.042 from spin–orbit coupling in second variation with smearing, −0.003 from removing the smearing and −0.020 from the dipolar fields between the atoms (without a sample's shape). Half the change in each element's spin–orbit energy is Ti −0.019, Mn −0.012, Cu −0.013, Al +0.001. That splits what two elements cause together equally between them, and would add up to the first part if second order were exact.", "Orbital moments are means over a site's atoms, projected on orthogonalised (Löwdin) atomic orbitals, in second variation, and positive where parallel to the atom's spin.", "As a magnet it has no easy axis, and so no magnetic hardness.", "The dipolar part is summed over the spin density of the run without spin–orbit coupling. It leaves out each atom's field on itself, taking an atom to be all the points that lie nearest to it. With touching spheres as the atoms, it would be −0.021 meV per magnetic atom, in place of −0.020.", "In its projected form, r²SCAN sees the spin density only along the direction that is being tested, so a tilt of the spins away from that direction has no exchange field.", "The finest k-mesh has 4,536 points. The directions' energies are summed on it by tetrahedra, which have no smearing but converge more slowly with the k-mesh. The density, the spin and orbital moments and the elements' shares have a Gaussian smearing of 0.1 eV. The PAW data and the cutoff, of 528 eV, are the defaults of the DFT code."]}, "run_times": {"this_property": ["r²SCAN single point (8 atoms, 567 k-points, spin-polarised): 31 s on 4 vCPUs (Intel Xeon).", "NumPy and SciPy, dipolar sum over the spin density: 7 s on 4 vCPUs (Intel Xeon).", "r²SCAN single point with force-theorem magnetic anisotropy, continued from the converged state (8 atoms, 567 k-points, 4,536-point k-mesh for the non-self-consistent bands, spin-polarised): 5.2 min on 4 vCPUs (Intel Xeon).", "Together these used 23 vCPU-minutes."]}}